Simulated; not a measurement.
{"formula": "Mg3V2O8", "space_group": "R-3m", "property": "Seebeck coefficient against doping and temperature", "of": {"carriers": "electrons"}, "method": {"name": "Boltzmann equation at a constant relaxation time, on r²SCAN's bands with spin–orbit coupling", "program": "The DFT code and BoltzTraP2 26.3.1", "known_error": "In our only tests with gaps over 1 eV in r²SCAN, on three oxides and TiCoSb, whose gaps reach 2.2 eV, it fell short of all 14 measured coefficients, typically by a third."}, "notes": ["BoltzTraP2 interpolated the bands from 176 k-points that symmetry leaves distinct, and misses further points near the edges by about 1 meV.", "Each mass is that of one parabolic band with as many electrons and the same conductivity or Seebeck coefficient.", "The values without an axis are for grains of all orientations side by side.", "While one sign of carrier conducts, the coefficient depends on how the relaxation time changes with energy, and not on its length. The second set of values has scattering in proportion to the density of states, which in doped crystals missed measurements by more, nearly always falling short, and sometimes had the wrong sign.", "Doping only moves the Fermi level in the static crystal's bands, which is crude at 10²¹ per cm³. Phonon drag and polarons are left out, and whether the crystal can be so doped or so heated isn't calculated.", "The remaining notes are on the crystal's structure and ground state.", "In our tests on thirteen oxides of pentavalent V, the gap in r²SCAN was from 13% narrower than the measured one to 30% wider, and more often wider."], "caution": "Some of these results are doubtful; see the notes after them.", "structure": {"cell": {"a": 5.992, "c": 13.728}, "sites": [["Mg", "9d", 0.5, 0, 0.5], ["V", "6c", 0, 0, 0.3759], ["O", "6c", 0, 0, 0.2445], ["O", "18h", 0.154, 0.846, 0.5824]], "relaxed_in": "r²SCAN", "starting_structure": "a calculated one from the Materials Project"}, "values": {"net_doping_per_cm3": [1e+18, 1e+19, 1e+20, 1e+21], "seebeck_coefficient_microvolt_per_K": {"300 K": [-828, -630, -431, -234], "600 K": [-877, -678, -480, -281], "900 K": [-899, -701, -502, -303]}, "seebeck_coefficient_with_scattering_by_density_of_states_microvolt_per_K": {"300 K": [-803, -604, -406, -213], "600 K": [-873, -675, -477, -279], "900 K": [-901, -702, -504, -305]}, "seebeck_coefficient_by_axis_microvolt_per_K": {"a": {"300 K": [-822, -624, -426, -228], "600 K": [-875, -677, -478, -280], "900 K": [-900, -702, -503, -304]}, "c": {"300 K": [-835, -637, -438, -241], "600 K": [-879, -680, -482, -283], "900 K": [-898, -700, -501, -302]}}, "conductivity_over_relaxation_time_1e18_per_ohm_m_s": {"300 K": [0.0036, 0.036, 0.36, 3.4], "600 K": [0.0025, 0.025, 0.25, 2.4], "900 K": [0.002, 0.02, 0.2, 1.9]}, "conductivity_over_relaxation_time_by_axis_1e18_per_ohm_m_s": {"a": {"300 K": [0.0029, 0.029, 0.29, 2.8], "600 K": [0.002, 0.02, 0.2, 1.9], "900 K": [0.0016, 0.016, 0.16, 1.5]}, "c": {"300 K": [0.0049, 0.048, 0.48, 4.7], "600 K": [0.0036, 0.036, 0.35, 3.5], "900 K": [0.0028, 0.028, 0.28, 2.7]}}, "fermi_level_above_the_conduction_band_bottom_eV": {"300 K": [-0.2, -0.14, -0.08, -0.01], "600 K": [-0.44, -0.32, -0.2, -0.08], "900 K": [-0.7, -0.52, -0.34, -0.16]}, "conductivity_mass_in_electron_masses": {"300 K": [7.9, 7.9, 7.9, 8.2], "600 K": [11, 11, 11, 12], "900 K": [14, 14, 14, 15]}, "seebeck_mass_in_electron_masses": {"300 K": [13, 13, 13, 13], "600 K": [9.7, 9.7, 9.7, 9.4], "900 K": [7.7, 7.7, 7.7, 7.5]}, "highest_power_factor_over_relaxation_time_1e10_W_per_m_K2_s": {"300 K": 19, "600 K": 19, "900 K": 18}, "doping_at_that_power_factor_per_cm3": {"300 K": 1e+21, "600 K": 1e+21, "900 K": 1e+21}, "seebeck_coefficient_at_that_power_factor_microvolt_per_K": {"300 K": -234, "600 K": -281, "900 K": -303}, "gap_of_these_bands_eV": 3.72}, "ground_state": {"method": "r²SCAN", "program": "dft", "energy_above_hull_meV_per_atom": 19, "magnetic_order": "none"}, "notes_on_the_results": {"notes": ["The electrons are so heavy that they may hop rather than move in bands, which the calculation assumes.", "The bands have a gap of 3.72 eV, against a gap of 3.72 eV without spin–orbit coupling.", "Within 0.3 eV of their bottom, the conduction bands have minima at a point near k = (0, 0.26, 0.44) (6 valleys), at Γ (one valley, 0.02 eV higher) and at the zone-boundary point k = (0, 0.5, 1) (3 valleys, 0.16 eV higher). Here k is in the reciprocal axes of the conventional cell. Valleys with a barrier of under 15 meV between them count as one.", "The highest power factor is sought among the dopings of 10¹⁷ to 10²¹ per cm³ that give the coefficient the carriers' own sign, and leave the Fermi level within 0.5 eV of the gap. At 300, 600 and 900 K it is still rising at one of those limits.", "The remaining notes are on the crystal's structure and ground state.", "The crystal lies 19 meV per atom above another structure of this formula, one from the Materials Project in space group Cmce."]}, "run_times": {"this_property": ["r²SCAN+SOC single point with band energies, 2 runs (13 atoms, 4×4×4 k-mesh): 10 s (bands at 44 k-points) and 24 s (bands at 168 k-points) on 16 vCPUs (AMD EPYC).", "BoltzTraP2, band interpolation and Boltzmann transport (13 atoms, 15 bands, 176 irreducible k-points): 6 s on 4 vCPUs (AMD EPYC).", "BoltzTraP2, band interpolation and search for valleys (13 atoms, 15 bands, 176 irreducible k-points): 3 s on 4 vCPUs (AMD EPYC).", "Together these used 9.7 vCPU-minutes."]}}